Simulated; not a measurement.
{"film": "amorphous In–Ga–Zn oxide (In:Ga:Zn = 2:1:2)", "defect": "one H in an oxygen vacancy", "method": "Plane-wave PAW DFT in VASP 6.6.1, with the potentials In_d, Ga_d_GW, Zn, O and H, at 450 eV, in a periodic amorphous cell of about 72 metal atoms, made self-consistent at the one k-point (¼, ¼, ¼). Each run begins with a rough one in PBEsol, which in a charged cell gives a BRMIX warning, as it starts from neutral atoms. Every run is a single point at a structure that r²SCAN relaxed in our DFT code, in a cell that a learned potential had quenched. A defect's structure is a minimum from a search about one site. It needn't be the lowest there, nor its charge the stable one. The cell has one defect for about 100 O, and a uniform background cancels any charge. Its O are matched to the perfect film's by the least movement, which also names any vacant site, and a distance from the defect is from the nearest of that site and its H. r²SCAN and LAK are meta-GGAs, and HSE06 is a screened hybrid. A hyperfine coupling, as ESR or ENDOR sees it, is between the cell's one unpaired electron and a nucleus, with the atoms at rest, scalar relativity and no spin–orbit coupling. It has an isotropic (Fermi contact) part and a dipolar one, and its principal values include both. The core's polarisation is included for O, and left out for the metals. The nuclear g-factors are 5.586 for ¹H, −0.758 for ¹⁷O, 1.231 for ¹¹⁵In, 1.344 for ⁶⁹Ga and 0.350 for ⁶⁷Zn, from PySCF's table. An atom's spin is that within its own sphere, so the atoms' spins add up to less than one, and H's small sphere holds only about 37% of a neutral H atom's. The spread is the share of the atoms over which the spin lies, by the participation ratio of their spins' sizes. The pattern's standard deviation is that in field of all the ESR lines together, resolved splittings included, from the couplings of all the cell's In, Ga and H, taken as those isotopes, over all directions, at a g of 2 and in a much greater field. It isn't one line's width, and where one nucleus gives most of it, ESR may see separate lines. In, Ga and Zn count as bonded to O within 2.65, 2.35 and 2.5 Å, and to H within 2.45, 2.2 and 2.25, and H to O within 1.3.", "film's_making": "The film is modelled by 7 cubic, periodic and stoichiometric cells of 161 atoms, with no surface and no hydrogen of their own. A learned potential cooled each from a melt, at 10 K/ps from 1,900 to 700 K, at no pressure. 1 more of this film's cells was dropped for beginning to crystallise. r²SCAN relaxed the cells to zero pressure, though a cube keeps a shear stress of about 1 GPa, and aged them: it put a vacancy (neutral, and +2) or a proton at each O, or a hydride beside each metal atom, relaxed, undid that and relaxed again, and kept any form that was over 0.04 eV lower with no O–O or metal–metal bond. A wider search can still find lower ones. A sputtered or ALD film isn't made so, and its structure may differ.", "known_errors": "Such a form is almost never the stable one, and many sites have none. Of about 2,100, 99% lay over the mean of the two neighbouring charges in HSE06, and a neutral H atom by 1.7 to 3.2 eV. In eight small radicals in r²SCAN, each element's largest principal values were on average within 3% of those of PySCF with all electrons. In another, whose spin lies in a p orbital of O, r²SCAN's isotropic part there was 50% too large, and HSE06's 4%. At a Zn with spin in its d shell, the core's term that is left out can exceed the isotropic coupling. In six defects' cells in r²SCAN, four k-points moved the largest isotropic coupling by at most 3%, though in three the gap closed, so a larger cell, which wasn't tried, might not hold the electron so. LAK's and HSE06's values are at r²SCAN's structure, and would differ at their own. No second code has repeated a film.", "lab_check": "Against the largest principal values at ten nuclei, of interstitial Zn in ZnSe, H in CaF₂, muonium in MgO and the radicals ZnH, GaO and InO, HSE06's median miss was 5%, with eight within 30%, which passes our bars of 15% and three quarters. r²SCAN's was 5%, and LAK's 6%. But the only Ga and In among them, in GaO and InO, were 46 and 68% too small in HSE06, 30 and 44% in r²SCAN, and 10 and 12% in LAK. We found no measured coupling of a vacancy, or in a film.", "series": "Hyperfine couplings: single H atoms in oxygen vacancies in amorphous In–Ga–Zn oxide (In:Ga:Zn = 2:1:2)", "cell": {"name": "cell 6, site 78", "atoms_with_no_defect": "In28 Ga14 Zn28 O91", "side_Å": 12.82, "film's_density_g/cm³": 6.03}, "charge": "0", "hydrogen_is": "H on metal", "metals_about_the_vacant_site_in_the_perfect_film": "InZn3", "atoms_within_4_Å_of_the_defect_or_described_below,_by_their_numbers_in_this_cell,_xyz_in_Å": "the vacant site: 0.44 -0.45 0.15; H 160: 0.00 0.00 0.00; Zn 47: 1.01 1.15 -0.57; Zn 68: -1.28 0.85 0.93; Zn 49: 1.81 -1.28 -1.54; O 99: 2.79 0.35 -1.03; O 84: -1.46 2.44 -0.25; O 151: -0.76 0.65 2.74; In 5: -1.00 -2.68 -1.43; O 138: 0.60 2.06 -2.25; O 157: 2.56 -2.72 -0.65; O 82: 1.54 2.88 0.08; O 74: -2.75 0.40 -1.92; O 140: -3.22 0.48 1.24; In 9: -1.56 2.12 -2.38; O 115: 2.84 1.46 2.08; Zn 63: 3.72 1.12 0.45; Zn 54: 3.74 -2.29 0.86; O 142: 2.18 -0.71 -3.33; Ga 40: 1.68 2.92 2.03; O 71: -2.56 -2.09 2.18; Ga 37: -3.89 0.77 -0.49; In 21: -1.19 -1.66 -5.60; O 114: -1.56 -2.15 -3.57; O 110: -1.29 -4.12 0.23", "electrons": "one more than O²⁻, OH⁻, H⁻ and H₂ need", "spin's_spread": {"r²SCAN": 0.035, "LAK": 0.034, "HSE06": 0.029}, "atom_with_the_most_spin_in_its_sphere": {"r²SCAN": "In 5", "LAK": "In 5", "HSE06": "In 5"}, "nuclei,_which_are_any_H_and_the_atoms_with_the_most_spin_or_contact_density": [{"nucleus": "¹H of atom 160", "neighbours_(and_how_many_O_each_metal_has)": "Zn at 1.64 Å (3 O), Zn at 1.80 Å (3 O); nearest O at 2.85 and 2.92 Å", "spin_in_s,_p_and_d": {"r²SCAN": "0.018 0.001 0.000", "LAK": "0.019 0.001 0.000", "HSE06": "0.016 0.001 0.000"}, "isotropic_coupling_MHz": {"r²SCAN": 72.6, "LAK": 76.3, "HSE06": 62.0}, "principal_values_MHz": {"r²SCAN": [69.3, 70.3, 78.3], "LAK": [73.0, 73.9, 81.9], "HSE06": [58.3, 59.1, 68.5]}}, {"nucleus": "¹¹⁵In of atom 5", "neighbours": "O at 2.16, 2.22, 2.27 and 2.30 Å; nearest metal In at 3.10 Å", "from_the_defect_Å": 3.08, "in_the_perfect_film": "O at 2.15, 2.16, 2.16, 2.24 and 2.27 Å; nearest metal Zn at 3.11 Å", "moved_from_there_Å": 4.35, "spin_in_s,_p_and_d": {"r²SCAN": "0.175 0.087 -0.001", "LAK": "0.187 0.092 -0.005", "HSE06": "0.205 0.086 0.002"}, "isotropic_coupling_MHz": {"r²SCAN": 5479, "LAK": 5597, "HSE06": 5825}, "principal_values_MHz": {"r²SCAN": [5392, 5397, 5650], "LAK": [5501, 5510, 5779], "HSE06": [5730, 5738, 6006]}}, {"nucleus": "¹⁷O of atom 114", "neighbours_(and_how_many_O_each_metal_has)": "In at 2.12 Å (5 O), In at 2.13 Å (5 O), In at 2.27 Å (4 O)", "from_the_defect_Å": 4.45, "in_the_perfect_film": "Zn at 2.01 Å (5 O), In at 2.06 Å (5 O), In at 2.06 Å (4 O)", "moved_from_there_Å": 0.62, "spin_in_s,_p_and_d": {"r²SCAN": "0.007 0.067 0.000", "LAK": "0.008 0.071 0.000", "HSE06": "0.008 0.067 0.000"}, "isotropic_coupling_MHz": {"r²SCAN": -64.3, "LAK": -66.8, "HSE06": -66.3}, "principal_values_MHz": {"r²SCAN": [-51.4, -51.6, -89.8], "LAK": [-54.4, -54.5, -91.4], "HSE06": [-53.3, -53.4, -92.1]}}, {"nucleus": "¹⁷O of atom 110", "neighbours_(and_how_many_O_each_metal_has)": "Ga at 1.86 Å (4 O), Zn at 2.08 Å (4 O), In at 2.22 Å (4 O), In at 2.31 Å (6 O)", "from_the_defect_Å": 4.06, "in_the_perfect_film": "Ga at 1.81 Å (4 O), Zn at 2.00 Å (4 O), In at 2.11 Å (5 O)", "moved_from_there_Å": 1.17, "spin_in_s,_p_and_d": {"r²SCAN": "0.004 0.051 0.000", "LAK": "0.005 0.054 0.000", "HSE06": "0.005 0.051 0.000"}, "isotropic_coupling_MHz": {"r²SCAN": -37.7, "LAK": -39.9, "HSE06": -37.7}, "principal_values_MHz": {"r²SCAN": [-27.6, -27.7, -57.8], "LAK": [-29.9, -30.1, -59.7], "HSE06": [-27.5, -27.6, -58.1]}}, {"nucleus": "⁶⁷Zn of atom 49", "neighbours": "O at 1.85, 1.92 and 1.96 Å; nearest metal Zn at 2.73 Å", "from_the_defect_Å": 2.33, "in_the_perfect_film": "O at 1.91, 2.00, 2.03 and 2.08 Å; nearest metal Zn at 2.60 Å", "moved_from_there_Å": 0.23, "spin_in_s,_p_and_d": {"r²SCAN": "0.008 0.017 0.014", "LAK": "0.007 0.016 0.015", "HSE06": "0.009 0.018 0.012"}, "isotropic_coupling_MHz": {"r²SCAN": 36.1, "LAK": 27.4, "HSE06": 38.9}, "principal_values_MHz": {"r²SCAN": [29.9, 34.0, 44.4], "LAK": [20.9, 25.0, 36.3], "HSE06": [33.0, 36.3, 47.2]}}, {"nucleus": "⁶⁷Zn of atom 47", "neighbours": "O at 1.92, 1.95 and 2.00 Å; H at 1.64 Å; nearest metal Zn at 2.73 Å", "from_the_defect_Å": 1.64, "in_the_perfect_film": "O at 1.91, 1.94, 1.96 and 2.02 Å; nearest metal Zn at 2.60 Å", "moved_from_there_Å": 0.16, "spin_in_s,_p_and_d": {"r²SCAN": "0.005 0.006 0.006", "LAK": "0.006 0.007 0.006", "HSE06": "0.005 0.006 0.004"}, "isotropic_coupling_MHz": {"r²SCAN": 24.8, "LAK": 26.7, "HSE06": 21.3}, "principal_values_MHz": {"r²SCAN": [22.5, 23.8, 28.1], "LAK": [24.2, 25.5, 30.2], "HSE06": [19.4, 20.4, 24.1]}}, {"nucleus": "¹¹⁵In of atom 21", "neighbours": "O at 2.12, 2.13, 2.14, 2.17 and 2.17 Å; nearest metal Zn at 2.97 Å", "from_the_defect_Å": 5.96, "in_the_perfect_film": "O at 2.06, 2.11, 2.13, 2.14 and 2.23 Å; nearest metal Zn at 2.87 Å", "moved_from_there_Å": 0.32, "spin_in_s,_p_and_d": {"r²SCAN": "0.002 0.002 0.001", "LAK": "0.002 0.002 0.001", "HSE06": "0.003 0.002 0.001"}, "isotropic_coupling_MHz": {"r²SCAN": 73.4, "LAK": 56.6, "HSE06": 71.0}, "principal_values_MHz": {"r²SCAN": [70.0, 70.8, 79.3], "LAK": [53.3, 54.0, 62.5], "HSE06": [67.3, 68.1, 77.5]}}], "ESR_pattern's_standard_deviation_mT": {"whole": {"r²SCAN": 562.4, "LAK": 574.5, "HSE06": 597.9}, "without_the_nucleus_that_adds_most": {"r²SCAN": 9.2, "LAK": 7.1, "HSE06": 8.6}}, "run_times": ["r²SCAN single point with spin, and hyperfine couplings, in VASP (161 atoms): 2,174 s on 16 vCPUs (AMD EPYC).", "LAK single point with spin, and hyperfine couplings, in VASP (161 atoms): 2,269 s on 16 vCPUs (AMD EPYC).", "HSE06 single point with spin, and hyperfine couplings, in VASP (161 atoms): 3,223 s on 32 vCPUs (Intel Xeon)."]}